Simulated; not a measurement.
{"material": "amorphous SiO₂/largely crystalline HfO₂ with an oxide layer of Nd, at 3.6×10¹⁴ cations/cm²", "family": "thinner and thicker dipole layers between amorphous silica and largely crystalline hafnia", "design": {"dopant": "Nd", "codopant": null, "share": 50, "cations": 4}, "added_cations_1e14_per_cm2": {"Nd": 3.63}, "method": "Learned potentials made this structure. NEP89 quenched the two films, and PET-MAD relaxed them, and then, with every mass set to 25 u, melted the middle of the stack at 5000 K, held it at 3200 K for 4.5 ps, cooled it to 1400 K in 9 ps and then to 100 K, and relaxed it. r²SCAN in our DFT code at 500 eV (PAW, Γ point, dipole correction) then relaxed it for up to 12 steps, towards 0.12 eV/Å. Atoms tagged 0 stayed where the potentials put them, and those tagged 2 moved as one body. The undoped stacks' and crystalline oxides' values were calculated beforehand in our DFT code, with the same PAW files. A threshold shift is the vacuum step of a blank, which is the same stack with a layer of HfO₂, less this stack's. The learned potential is poor for open 4f shells, so it melted La in place of Nd, and only the DFT relaxation tells the two apart. There Nd is trivalent, with its 4f electrons held in the core, so their levels are left out of the gap. The blank's layer has as many cations as this one. What HSE06 adds to the blank is taken from a blank with eight. No cell was tested for whether bonds still join the silica to the hafnia.", "check_against_measurements": "At this dose the method failed its check. With La, Al and Y, mean shifts from the blank were 0.165 V off, where predicting no shift gives 0.166, though the three came out in the measured order. From the stack with no layer, which wasn't the check's zero, they were 0.05 V off. The measured values were interpolated or scaled from other doses, and the other elements and quantities are unchecked at this one. No measured shift was compared for Nd.", "limits": "There is no silicon channel, gate metal or fixed charge, and the layer was put at the interface by hand. The potentials have no explicit long-range electrostatics. PET-MAD's energies favour large dipoles more than r²SCAN's do, so it probably exaggerates differences between layers. The slab's free faces can set its gap. The melt's height is fixed by an assumed volume for each oxide, which the added thickness mostly repeats.", "note": "This is one small glass. Its step scatters from glass to glass by 0.6 to 1.2 V, depending on the layer, so only the mean of many is a prediction. A state's shares are as our DFT code divides it among the atoms, and another division would give other shares.", "caution": "Some of these results are doubtful; see the notes after them.", "zero_of_the_shifts": "The blank only adds HfO₂ to HfO₂, which should shift nothing, yet its vacuum step lies 0.21 ± 0.05 V from that of the stack with no layer, for an unknown cause. So the zero of these shifts is unsure by about that much, and those from the blank were mostly more negative than the measured ones.", "threshold_shift_of_all_cells_V": {"mean": -0.3, "standard_error": 0.073, "cells": 127, "mean_from_the_stack_with_no_layer": -0.086}, "r2SCAN": {"vacuum_step_hafnia_less_silica_eV": -0.376, "slab_gap_eV": 4.351, "highest_filled_state_shares": {"Si": 0.0, "O": 0.95, "Hf": 0.05, "Nd": 0.0}, "lowest_empty_state_shares": {"Si": 0.07, "O": 0.51, "Hf": 0.05, "Nd": 0.37}, "threshold_shift_V": -0.29, "largest_force_left_eV_per_angstrom": 0.056, "dopants": {"Nd": {"effective_coordination_number": 5.26, "oxygen_bond_angstrom": 2.377, "share_of_its_oxygens_on_Si": 0.47, "share_of_its_oxygens_on_Hf": 0.63}}, "Si_O_Si_bridges": 44, "oxygens_on_one_Si": 8, "O_O_bonds": 0}, "structure_from_the_learned_potentials": {"cell_angstrom": [10.5, 10.5, 28.0], "elements": "Si O Si O O O O O O Si O O Si O O O Si O O O Si O O O Si O O O O O Si O Si Si Si Si Si Si O O O O O Si Si O O O Si O O Si O Si Si O O Si O Si O O O O Si O O O O O Si O O O O Hf O O O O Hf O O Hf O Hf Hf O O O O O Hf O Hf O Hf O Hf Hf Hf O Hf O Hf O Hf O Hf O O Hf O O Hf O Hf O O O O O O Hf Hf Hf Hf O O O O Hf O O O O O O O O O Hf O O O O Nd Nd Nd O Nd O O O", "tags": "1101011001111011100000001111101011110001110010010010100110011011100100011222211212221212111121121112121222112221121122111211122112222222111122121111111111", "positions_angstrom": [[9.059, 1.7, 11.135], [7.809, 9.463, 18.242], [9.562, 9.841, 6.658], [9.126, 5.914, 12.938], [8.583, 8.67, 6.05], [0.547, 0.811, 14.376], [9.921, 0.645, 10.266], [3.155, 3.699, 8.213], [9.185, 4.072, 5.954], [3.735, 6.597, 11.033], [3.728, 10.421, 10.513], [2.732, 2.324, 13.911], [7.947, 8.08, 9.83], [2.905, 9.26, 7.946], [3.732, 7.922, 10.086], [5.733, 3.542, 10.104], [2.946, 9.262, 9.606], [1.441, 1.63, 7.649], [7.373, 2.01, 6.133], [2.531, 6.176, 7.663], [7.741, 3.559, 6.584], [5.068, 5.57, 7.943], [2.299, 7.861, 5.723], [6.284, 1.317, 8.404], [4.097, 10.424, 12.13], [1.478, 3.145, 9.961], [9.482, 8.592, 9.724], [4.596, 3.79, 12.601], [8.911, 1.384, 12.69], [8.574, 0.166, 7.675], [6.702, 8.873, 12.502], [7.752, 3.458, 8.24], [4.347, 2.532, 13.656], [6.808, 2.602, 9.284], [5.614, 4.404, 11.493], [1.755, 1.11, 13.386], [7.122, 0.737, 7.148], [2.515, 6.272, 6.046], [0.587, 4.054, 7.669], [5.233, 5.965, 11.232], [2.691, 10.324, 12.976], [3.155, 5.444, 10.039], [2.121, 0.061, 5.745], [1.067, 1.28, 6.08], [7.765, 6.149, 12.117], [4.037, 5.784, 5.569], [10.129, 0.573, 5.746], [1.412, 9.258, 10.16], [3.575, 5.255, 8.498], [0.416, 9.106, 7.17], [7.094, 4.627, 12.184], [7.108, 8.424, 6.749], [9.736, 3.202, 11.201], [5.492, 5.781, 6.383], [1.964, 9.177, 6.62], [7.181, 9.035, 10.924], [5.108, 9.211, 12.484], [1.657, 3.068, 8.385], [7.347, 8.009, 8.309], [0.877, 3.235, 11.427], [8.004, 6.608, 10.563], [6.373, 9.893, 6.59], [10.222, 9.289, 12.178], [1.211, 1.758, 12.011], [10.384, 9.633, 10.614], [0.985, 2.749, 5.371], [1.237, 5.369, 5.498], [7.627, 1.917, 10.476], [6.233, 7.219, 6.117], [6.572, 4.59, 6.056], [0.334, 4.105, 6.068], [6.905, 7.29, 12.901], [4.127, 6.722, 18.977], [2.44, 8.05, 20.809], [0.678, 3.117, 22.624], [4.189, 6.936, 21.095], [5.935, 5.53, 20.61], [0.536, 9.39, 18.207], [4.215, 1.428, 18.909], [7.694, 0.31, 22.56], [5.891, 10.473, 18.423], [4.185, 3.121, 22.622], [0.684, 0.308, 22.566], [4.183, 1.686, 21.097], [1.054, 7.079, 14.68], [0.689, 6.934, 21.102], [9.589, 5.529, 18.467], [7.681, 3.12, 22.62], [8.948, 3.962, 17.354], [7.664, 6.359, 18.82], [9.63, 9.183, 15.636], [6.226, 3.792, 17.397], [9.432, 4.269, 22.197], [2.455, 6.611, 16.86], [4.31, 2.711, 17.244], [2.428, 0.273, 20.612], [9.48, 0.088, 18.539], [2.519, 9.192, 16.72], [0.755, 2.724, 17.116], [2.431, 4.268, 22.197], [2.36, 0.049, 18.4], [5.933, 2.801, 20.802], [0.732, 8.075, 16.45], [4.182, 5.56, 22.563], [0.679, 1.683, 21.095], [4.196, 8.369, 22.624], [5.799, 5.423, 18.463], [1.079, 4.414, 12.496], [5.934, 4.27, 22.191], [7.689, 8.369, 22.622], [5.94, 8.053, 20.8], [4.072, 8.0, 17.331], [0.423, 3.71, 15.328], [9.432, 5.529, 20.616], [7.704, 2.415, 17.051], [5.651, 9.151, 16.818], [9.442, 9.522, 22.193], [9.443, 8.051, 20.808], [5.902, 1.311, 16.961], [4.831, 1.263, 12.735], [4.088, 9.408, 18.795], [0.694, 8.366, 22.629], [5.555, 6.551, 16.83], [9.081, 0.242, 14.4], [2.411, 5.337, 18.471], [7.685, 1.685, 21.091], [5.942, 9.518, 22.192], [9.633, 1.34, 16.985], [2.439, 1.509, 17.008], [5.937, 0.277, 20.61], [7.68, 5.562, 22.569], [7.689, 6.936, 21.096], [4.186, 0.31, 22.565], [2.43, 2.797, 20.812], [9.438, 0.276, 20.605], [2.426, 5.525, 20.614], [7.509, 9.665, 13.652], [0.724, 1.401, 18.984], [0.73, 4.15, 18.525], [7.707, 1.476, 18.914], [0.683, 5.558, 22.574], [2.441, 9.519, 22.197], [8.129, 1.923, 15.086], [9.432, 2.804, 20.803], [4.79, 2.979, 15.118], [2.61, 3.974, 16.782], [9.271, 3.655, 13.794], [7.579, 7.915, 16.488], [0.631, 7.179, 12.524], [2.905, 6.729, 12.376], [2.314, 5.006, 14.77], [0.772, 6.638, 19.024], [9.702, 6.802, 16.929], [4.137, 4.183, 18.71]]}, "structure_after_r2SCAN": {"cell_angstrom": [10.5, 10.5, 28.0], "elements": "Si O Si O O O O O O Si O O Si O O O Si O O O Si O O O Si O O O O O Si O Si Si Si Si Si Si O O O O O Si Si O O O Si O O Si O Si Si O O Si O Si O O O O Si O O O O O Si O O O O Hf O O O O Hf O O Hf O Hf Hf O O O O O Hf O Hf O Hf O Hf Hf Hf O Hf O Hf O Hf O Hf O O Hf O O Hf O Hf O O O O O O Hf Hf Hf Hf O O O O Hf O O O O O O O O O Hf O O O O Nd Nd Nd O Nd O O O", "tags": "1101011001111011100000001111101011110001110010010010100110011011100100011222211212221212111121121112121222112221121122111211122112222222111122121111111111", "positions_angstrom": [[9.142, 1.555, 11.077], [7.896, 8.968, 17.688], [9.562, 9.841, 6.658], [9.183, 5.78, 12.849], [8.583, 8.67, 6.05], [0.81, 0.561, 14.29], [9.999, 0.51, 10.187], [3.155, 3.699, 8.213], [9.185, 4.072, 5.954], [3.799, 6.56, 11.006], [3.875, 10.353, 10.365], [2.935, 2.193, 13.721], [8.033, 8.005, 9.795], [2.905, 9.26, 7.946], [3.805, 7.862, 10.035], [5.757, 3.484, 10.051], [3.01, 9.198, 9.576], [1.441, 1.63, 7.649], [7.373, 2.01, 6.133], [2.531, 6.176, 7.663], [7.741, 3.559, 6.584], [5.068, 5.57, 7.943], [2.299, 7.861, 5.723], [6.284, 1.317, 8.404], [4.282, 10.345, 11.959], [1.5, 3.065, 9.937], [9.579, 8.467, 9.652], [4.586, 3.776, 12.462], [9.094, 1.15, 12.602], [8.574, 0.166, 7.675], [6.842, 8.761, 12.491], [7.752, 3.458, 8.24], [4.529, 2.413, 13.404], [6.857, 2.561, 9.284], [5.648, 4.381, 11.398], [1.933, 0.979, 13.257], [7.122, 0.737, 7.148], [2.515, 6.272, 6.046], [0.587, 4.054, 7.669], [5.305, 5.94, 11.125], [2.89, 10.243, 12.798], [3.16, 5.418, 10.036], [2.121, 0.061, 5.745], [1.067, 1.28, 6.08], [7.833, 6.034, 12.036], [4.037, 5.784, 5.569], [10.129, 0.573, 5.746], [1.501, 9.163, 10.172], [3.575, 5.255, 8.498], [0.416, 9.106, 7.17], [7.125, 4.537, 12.1], [7.108, 8.424, 6.749], [9.776, 3.086, 11.193], [5.492, 5.781, 6.383], [1.964, 9.177, 6.62], [7.354, 8.964, 10.936], [5.265, 9.143, 12.408], [1.657, 3.068, 8.385], [7.347, 8.009, 8.309], [0.912, 3.152, 11.392], [8.054, 6.515, 10.488], [6.373, 9.893, 6.59], [10.281, 9.109, 12.133], [1.272, 1.686, 11.967], [10.456, 9.502, 10.584], [0.985, 2.749, 5.371], [1.237, 5.369, 5.498], [7.708, 1.844, 10.434], [6.233, 7.219, 6.117], [6.572, 4.59, 6.056], [0.334, 4.105, 6.068], [6.97, 7.153, 12.857], [4.258, 6.281, 18.418], [2.567, 7.561, 20.252], [0.804, 2.628, 22.067], [4.316, 6.448, 20.539], [6.061, 5.041, 20.053], [0.701, 8.914, 17.911], [4.328, 0.947, 18.41], [7.82, -0.179, 22.004], [6.022, 9.986, 17.886], [4.312, 2.632, 22.066], [0.81, -0.181, 22.01], [4.309, 1.197, 20.541], [1.062, 6.667, 14.44], [0.816, 6.445, 20.546], [9.659, 5.051, 17.908], [7.807, 2.63, 22.063], [9.115, 3.49, 16.798], [7.792, 5.883, 18.365], [9.814, 8.822, 15.477], [6.39, 3.376, 17.031], [9.558, 3.78, 21.64], [2.662, 6.124, 16.329], [4.437, 2.286, 16.814], [2.554, -0.216, 20.055], [9.588, -0.438, 17.963], [2.589, 8.703, 16.293], [0.926, 2.276, 16.605], [2.558, 3.78, 21.64], [2.51, -0.415, 17.889], [6.059, 2.312, 20.245], [0.822, 7.487, 16.317], [4.308, 5.071, 22.007], [0.806, 1.194, 20.538], [4.322, 7.88, 22.067], [5.95, 5.056, 17.931], [1.175, 4.42, 12.307], [6.061, 3.781, 21.634], [7.815, 7.88, 22.065], [6.066, 7.564, 20.244], [4.227, 7.571, 16.772], [0.557, 3.355, 14.88], [9.559, 5.04, 20.06], [7.772, 2.007, 16.65], [5.738, 8.762, 16.224], [9.569, 9.033, 21.636], [9.569, 7.562, 20.252], [6.012, 0.884, 16.49], [5.028, 1.223, 12.416], [4.248, 8.933, 18.268], [0.82, 7.877, 22.073], [5.757, 6.153, 16.266], [9.352, 0.021, 14.347], [2.569, 4.848, 17.938], [7.811, 1.196, 20.534], [6.068, 9.03, 21.636], [9.687, 0.826, 16.369], [2.62, 1.054, 16.508], [6.063, -0.212, 20.053], [7.807, 5.073, 22.012], [7.815, 6.447, 20.54], [4.312, -0.179, 22.009], [2.557, 2.308, 20.255], [9.564, -0.213, 20.049], [2.552, 5.036, 20.057], [7.671, 9.408, 13.709], [0.802, 0.959, 18.386], [0.854, 3.714, 18.011], [7.875, 0.954, 18.408], [0.81, 5.069, 22.017], [2.567, 9.03, 21.641], [8.135, 1.734, 14.715], [9.558, 2.315, 20.247], [5.098, 2.762, 14.823], [2.726, 3.498, 16.316], [9.214, 3.474, 13.693], [7.698, 7.619, 15.787], [0.685, 6.972, 12.374], [3.003, 6.663, 12.364], [2.415, 4.728, 14.364], [0.88, 6.254, 18.301], [9.609, 6.3, 16.368], [4.281, 3.752, 18.228]]}, "notes_on_the_results": {"known_limit": "Where our DFT code holds a lanthanide's 4f shell in the core, it uses pslibrary's PAW files with an added f projector. That projector was set by agreement with VASP, so a repeat in VASP isn't wholly independent. "}, "run_times": ["melt and quench of 2 cells with the learned potential PET-MAD, 64 runs (154 atoms): 2,499 to 5,071 s each on 4 vCPUs (AMD EPYC, Intel Xeon).", "r²SCAN relaxation in our DFT code, 127 runs (154 atoms): 107 to 627 s each on 16 vCPUs (AMD EPYC, Intel Xeon).", "HSE06 single point in our DFT code, 4 runs (154 atoms): 523 to 857 s each on 16 vCPUs (AMD EPYC, Intel Xeon)."]}